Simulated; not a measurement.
{"formula": "VGeSi", "space_group": "P3_212", "property": "plasma frequency and Fermi velocity", "method": {"name": "r²SCAN", "program": "The DFT code and BoltzTraP2 26.3.1", "known_error": "In our tests on 28 metals, its plasma frequencies missed the measured ones by 13% in the median and were mostly too high, most of all in the magnets Fe and FeSn, at 1.7 and 2.6 times the measured."}, "notes": ["BoltzTraP2 interpolated the bands from 208 irreducible k-points. The sums over the Fermi surface are at 300 K, without spin–orbit coupling. The plasma frequency is Drude's, unscreened. All electrons are taken to have one mean free path λ, which isn't calculated. Correlations that make electrons heavier are left out.", "These are the figures of the magnetic order that is given, and can change much with that order."], "caution": "The crystal's structure or ground state is in some doubt; see the notes after the results.", "structure": {"cell": {"a": 4.653, "c": 6.457}, "sites": [["V", "3a", 0.1642, 0.8358, "2/3"], ["Ge", "3a", 0.5021, 0.4979, "2/3"], ["Si", "3a", 0.8312, 0.1688, "2/3"]], "relaxed_in": "r²SCAN", "starting_structure": "a calculated one from the Alexandria database"}, "values": {"plasma_frequency_eV": 2.76, "rms_fermi_velocity_1e5_m_per_s": 3.04, "resistivity_times_mean_free_path_1e-16_ohm_m2": 23.3, "lowest_plasma_frequency_eV": 2.46, "highest_plasma_frequency_eV": 3.27, "resistivity_times_mean_free_path_along_best_axis_1e-16_ohm_m2": 19.6, "resistivity_times_mean_free_path_along_worst_axis_1e-16_ohm_m2": 25.7, "spin_polarisation_of_current_percent": -34}, "ground_state": {"method": "r²SCAN", "program": "dft", "energy_above_hull_meV_per_atom": 109, "magnetic_order": "ferromagnetic", "kind_of_order_is_decided_in_this_method": false}, "notes_on_the_results": {"notes": ["The plasma frequency is 2.46 eV in the ab plane and 3.27 along c, with a root mean square of 2.76.", "The resistivity times λ is 25.7 × 10⁻¹⁶ Ω m² in the ab plane and 19.6 along c, with a harmonic mean of 23.3.", "The mean plasma frequency is 1.59 eV for the majority spin and 2.26 eV for the minority spin, which add in squares. In these sums the two spins have 0.28 and 0.14 states per eV and atom, with root-mean-square velocities of 2.15 and 4.28 × 10⁵ m/s. With one relaxation time, the current's spin polarisation is 34%, in favour of the minority spin.", "The remaining notes are on the crystal's structure and ground state.", "The magnetic order is undecided, since the lowest states are too close to rank with confidence. DFT often gives a metal weak moments that the real one lacks, so this one's may not be real."]}, "run_times": {"this_property": ["r²SCAN single point with band energies, 3 runs (9 atoms, 968 k-points, spin-polarised): from 21 s (bands at 80 k-points) to 53 s (bands at 208 k-points) on 16 vCPUs (Intel Xeon), summing to 2.0 min.", "BoltzTraP2, band interpolation and Boltzmann transport, 2 runs (9 atoms): 6 s (8 bands, 80 irreducible k-points) and 7 s (9 bands, 208 irreducible k-points) on 4 vCPUs (AMD EPYC).", "Together these used 34 vCPU-minutes."]}}